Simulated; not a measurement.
{"formula": "Pd3PtGa", "space_group": "Pnma", "property": "optical response and colour of a metal", "method": {"name": "r²SCAN", "program": "dft", "known_error": "In our tests on 21 metals, its reflectance near 633 nm missed the measured one by 4 percentage points in the median, but by 19 to 28 in copper, TiN and AuAl₂, and in an earlier test by 38 in VN."}, "notes": ["The spectrum is that of independent particles, without local fields or spin–orbit coupling. The free electrons' damping isn't calculated, but taken as 0.1 eV. The transitions between bands are smeared by 0.1 eV, and their lifetimes, which would smooth peaks and dips, are left out.", "A reflectance is a flat surface's at normal incidence, and the colour is that of its mirror reflection in daylight. They and ε are means over polarisations. The film is free-standing and has that mean ε, and the sunlight is AM1.5G. The sphere is far smaller than the wavelength, and a value for a range is a mean over photon energy.", "The lowest plasmon is taken as the first energy at which ε₁ rises through zero with an ε₂ under 2, or under 5 if that zero is sharp."], "caution": "The crystal's structure or ground state is in some doubt; see the notes after the results.", "values": {"unscreened_plasma_energy_of_free_electrons_eV": 3.46, "least_unscreened_plasma_energy_over_polarisations_eV": 3.16, "polarisation_of_plasmon_and_onset": "along a", "lowest_plasmon_eV": null, "interband_onset_eV": null, "reflectance_percent": {"450 nm": 56, "550 nm": 61, "633 nm": 64, "650 nm": 64}, "permittivity_at_633_nm": {"ε1": -8.9, "ε2": 22}, "interband_ε2": {"0.5 eV": 96, "0.75 eV": 75, "1 eV": 49, "1.25 eV": 35, "1.5 eV": 28, "2 eV": 21, "3 eV": 11, "5 eV": 6.1}, "plasmonic_quality_−ε1/ε2_at_633_nm": 0.41, "colour_CIELAB": {"L*": 83, "a*": 0, "b*": 5, "C*": 5}, "sunlight_absorbed_by_an_opaque_piece_percent": 35, "daylight_through_a_10_nm_film_percent": 23, "width_of_hyperbolic_range_eV": 0.0, "absorption_of_a_small_sphere_in_water_um2_per_um3": {"400 to 700 nm": 17, "700 to 1350 nm": 4.2}, "mean_interband_ε2_from_800_to_2500_nm": 54}, "structure": {"cell": {"a": 5.414, "b": 4.151, "c": 13.217}, "sites": [["Pd", "4c", 0.1285, 0.25, 0.0352], ["Pd", "4c", 0.1935, 0.25, 0.6492], ["Pd", "4c", -0.0049, 0.25, 0.2325], ["Pt", "4c", 0.1225, 0.25, 0.4359], ["Ga", "4c", 0.2069, 0.25, 0.8449]], "relaxed_in": "r²SCAN", "starting_structure": "a calculated one from the Alexandria database"}, "ground_state": {"method": "r²SCAN", "program": "dft", "energy_above_hull_meV_per_atom": 31, "magnetic_order": "none"}, "notes_on_the_results": {"notes": ["The free electrons' plasma energy is 3.46 eV (3.7 along a, 3.5 along b and 3.2 along c). The plasmon is given for light polarised along a, where the crystal conducts best. That polarisation's ε₁ first rises through zero at 7.17 eV, but with an ε₂ of 4.0 that is too damped to count as a plasmon. With such a loss a zero counts only if its width is under a fifth of its energy, and this one's width is more than that energy. That polarisation has no plasmon up to 24 eV.", "For light polarised along a, the ε₂ of the transitions between bands is already over 1 at 0.3 eV, the lowest energy that is looked at, so no onset is given.", "The absorption of a small sphere of it in water has no strong, clear peak between 0.5 and 5 eV, but rises to 71 μm² per μm³ by 5 eV. The sphere's plasmon needs ε₁ near −3.5 and a small ε₂.", "From 7.17 eV to 7.54 eV, ε₁ is negative for one polarisation and positive for another. But to count as hyperbolic it has to be larger in size than ε₂ in both, and no such range is 0.05 eV wide. Within that stretch it comes nearest at 7.30 eV, where ε is 0.11 + 3.9i along a, −0.11 + 4.0i along b and 0.01 + 4.0i along c.", "The remaining notes are on the crystal's structure and ground state.", "The crystal's relaxation moved far from the starting structure."]}, "run_times": {"this_property": ["r²SCAN single point with independent-particle optics (20 atoms, 216 k-points, 108-point k-mesh for the optics, 343 bands, k·p interpolation between the k-points): 3.4 min on 16 vCPUs (Intel Xeon)."]}}